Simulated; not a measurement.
{"formula": "MgCoIn", "space_group": "Pmmm", "property": "electric field gradients and quadrupole couplings", "method": {"name": "r²SCAN", "program": "dft", "known_error": "In our tests on 74 crystals, none a known magnet or with a U, 83 quadrupole couplings lay typically 10% from the measured ones, but small ones can be far off, and in four salts with nearly degenerate d orbitals Fe's Mössbauer splittings were mostly 1.6 to 3 times too large."}, "notes": ["The gradients are for atoms at rest. Vzz is the tensor's principal value of largest size. A coupling is the size of eQVzz/h, for the isotope's tabulated quadrupole moment Q (Stone, IAEA, INDC(NDS)-0833, 2021).", "Spin–orbit coupling is left out, which can move the gradients at and beside In. In our tests it moved some heavy elements' by next to nothing, and Bi's in Bi₂Se₃ by over half.", "The gradients are those of the magnetic state, whose order, uneven filling of the orbitals or slight distortion can give a site a gradient or an asymmetry that the structure's symmetry forbids. Where it makes a site's atoms differ, the largest is given. An NQR line leaves out the hyperfine field of that order, which would split it.", "The remaining notes are on the crystal's structure and ground state.", "r²SCAN puts the magnetic metals Cr, Fe and Co too low in energy beside many of their compounds, so one that has been made can seem unstable, most of all where that element is among its competing phases.", "r²SCAN can give a metal moments that are too large, or that the real one lacks, and can choose the wrong order."], "caution": "Some of these results are doubtful; see the notes after them.", "values": {"sites": {"Mg": {"Vzz_1e21_V_per_m2": 2.79, "asymmetry": 0.67, "isotope": "25Mg", "quadrupole_coupling_size_MHz": 13.4, "highest_NQR_line_MHz": 3.76}, "Co": {"Vzz_1e21_V_per_m2": 2.6, "asymmetry": 0.79, "isotope": "59Co", "quadrupole_coupling_size_MHz": 26.4, "highest_NQR_line_MHz": 5.29}, "In": {"Vzz_1e21_V_per_m2": -21.3, "asymmetry": 0.98, "isotope": "115In", "quadrupole_coupling_size_MHz": 398, "highest_NQR_line_MHz": 60.9}}}, "structure": {"cell": {"a": 2.924, "b": 4.336, "c": 4.529}, "sites": [["Mg", "1a", 0, 0, 0], ["Co", "1d", 0.5, 0, 0.5], ["In", "1g", 0, 0.5, 0.5]], "relaxed_in": "r²SCAN", "starting_structure": "a calculated one from the Alexandria database"}, "ground_state": {"method": "r²SCAN", "program": "dft", "energy_above_hull_meV_per_atom": 142, "magnetic_order": "antiferromagnetic"}, "notes_on_the_results": {"notes": ["By Löwdin's projections, In's p orbital along the axis of Vzz holds 1.07 electrons, and the two across it 0.80 each on average. These counts move charge from anions to cations, so they compare only between sites with like neighbours, and to about 0.03 electron. In our tests such counts followed large changes of a gradient, but not always those of about 10%.", "At Mg and Co, a coarser mesh of k-points may change the gradient by up to a quarter, or by 0.04 × 10²¹ V/m² where it is small.", "Where the asymmetry is near 1, Vzz's sign and axis say little."]}, "run_times": {"this_property": ["r²SCAN single point with electric field gradients, 2 runs (6 atoms, spin-polarised): 18 s (12×12×12 k-mesh) and 39 s (16×16×16 k-mesh) on 16 vCPUs (AMD EPYC).", "r²SCAN single point (6 atoms, 768 k-points, spin-polarised): 22 s on 4 vCPUs (AMD EPYC).", "Together these used 17 vCPU-minutes."]}}